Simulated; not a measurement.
{"formula": "Sr3ScAl2O8", "space_group": "C2/c", "property": "refractive index and optical absorption", "method": {"name": "r²SCAN by independent particles, moved to HSE06's gap, without excitons, local fields, phonons or spin–orbit coupling", "program": "dft", "known_error": "We have no test on magnets, and in our tests on 54 other crystals with direct gaps over 1.2 eV, it missed the refractive index measured below the gap by 3% on average."}, "notes": ["The onsets share the error of HSE06's gap. We have no test on such magnets, and in our tests on 44 magnetic insulators of 3d metals HSE06 missed the measured gap by 0.7 eV on average.", "Coordinates of k are in the reciprocal axes of the conventional cell.", "The remaining notes are on the crystal's structure and ground state.", "Where the moments lie on non-metals, the gap in r²SCAN can be far narrower than a hybrid functional's.", "r²SCAN can choose the wrong magnetic order, or give one to a crystal that really has none."], "caution": "Some of these results are doubtful; see the notes after them.", "structure": {"cell": {"a": 17.096, "b": 5.617, "c": 9.734, "beta": 124.39}, "sites": [["Sr", "4e", 0, 0.6862, 0.25], ["Sr", "8f", 0.1697, 0.2292, 0.2505], ["Sc", "4c", 0.25, 0.25, 0], ["Al", "8f", 0.1139, 0.2457, 0.524], ["O", "8f", 0.0054, 0.3314, 0.0748], ["O", "8f", 0.134, 0.0311, 0.9648], ["O", "8f", 0.1702, 0.4588, 0.4773], ["O", "8f", 0.176, 0.2423, 0.7414]], "relaxed_in": "r²SCAN", "starting_structure": "a calculated one from the Alexandria database"}, "values": {"refractive_index_at_long_wavelengths": 1.86, "electronic_permittivity": 3.46, "refractive_index_at_589_nm": 1.98, "refractive_index_at_589_nm_by_polarisation": {"at 57° from a": 1.86, "at 22° from c": 1.96, "along b": 2.1}, "birefringence_at_long_wavelengths": 0.127, "birefringence_at_589_nm": 0.245, "abbe_number": null, "onset_of_direct_absorption_at_1_per_μm_eV": 2.45, "onset_above_band_gap_eV": 0.22, "onset_of_direct_absorption_at_10_per_μm_eV": 2.81, "direct_absorption_at_589_nm_per_μm": 0, "efficiency_of_an_ideal_solar_cell_0.5_μm_thick_by_direct_absorption_percent": 12.5}, "ground_state": {"method": "r²SCAN", "program": "dft", "energy_above_hull_meV_per_atom": 60, "magnetic_order": "ferromagnetic", "kind_of_order_is_decided_in_this_method": false}, "notes_on_the_results": {"notes": ["Every transition is moved up by 1.23 eV, which makes the least direct gap 2.36 eV, as in HSE06. The band gap in HSE06 is 2.23 eV, and without phonons nothing is absorbed between the two.", "The transition across r²SCAN's least direct gap, at the zone-boundary point k = (1, 0, 0), is forbidden or nearly so: its Kane energy 2|p|²/m is under 0.01 eV. No transition at that point up to 3.0 eV higher has a mean Kane energy of 1 eV.", "Some polarisation reaches 1 per μm at 2.43 eV, and at 2.82 eV all of them do, a spread of 0.39 eV. The first polarisation lies along b and the last at 58° from c, 90° apart.", "Up to 9 eV, the mean ε₂, smoothed by 0.1 eV, has peaks of 1.7 at 3.0 eV, 1.5 at 3.9 eV and 2.8 at 7.8 eV.", "The mean index rises by 0.1785 from 656 to 486 nm, for an Abbe number of 5.5, which doesn't count, since the crystal absorbs at or near those wavelengths.", "Sunlight (AM1.5G) offers 10.1 mA/cm² above the band gap of 2.23 eV, of which a film 500 nm thick on a mirror, with no reflection at its front, absorbs 7.1 by direct transitions. With only the radiative loss of a perfect absorber with that gap, a film's efficiency would be 12.5%. That is as uncertain as the absorption near the edge.", "The shift exceeds the gap that it corrects, so the strength of the absorption near the edge is uncertain. Where that absorption is strong, the index is uncertain too, even at long wavelengths. In a magnet one shift for all transitions is crude, and those within an ion's own shell, which colour many such crystals, are missing.", "The remaining notes are on the crystal's structure and ground state.", "The crystal's relaxation began in space group P-3m1 with 14 atoms in the primitive cell, and didn't keep that symmetry.", "The magnetic order is undecided, since the lowest states are too close to rank with confidence.", "The gap depends on the order: in r²SCAN and on the same k-points, another state, with opposed spins and no net moment, has a gap that is 0.05 eV wider."]}, "run_times": {"this_property": ["HSE06 single point with band energies (28 atoms, 24 k-points, bands at 5 k-points, spin-polarised): 68 s on 16 vCPUs (AMD EPYC).", "r²SCAN single point with independent-particle optics (28 atoms, 112 k-points, 219 bands, k·p interpolation between the k-points, spin-polarised): 2.1 min on 16 vCPUs (AMD EPYC).", "r²SCAN single point with independent-particle optics (28 atoms, 112 k-points, 1 k-point for the optics, 76 empty bands, spin-polarised): 80 s on 16 vCPUs (AMD EPYC).", "Together these used 73 vCPU-minutes."]}}